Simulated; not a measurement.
{"formula": "Fe4Ga", "space_group": "I4/m", "property": "surface energy and work function", "of": {"face": "(1 2 1)", "termination": "Fe4Ga, with Fe4Ga at 2.10 Å beneath it as cut"}, "method": {"name": "r²SCAN on a slab", "program": "dft", "known_error": "In our r²SCAN tests on four faces of Fe and Ni, work functions were 0.25 to 1.0 eV too low, and Fe's mean surface energy matched measurement; other magnets' are untested."}, "notes": ["The slab was started in the crystal's magnetic order, and no other was tried at the face.", "The surface stress is rough: in our test on one face of a metal, it went from 0.8 to 1.9 N/m with the mesh and the thickness.", "The moments are sizes, for each element's outermost atoms, however deep those lie. Each is within a sphere whose radius is about 0.4 of its atom's shortest bond, so a change in that bond at the face changes the value by that alone.", "The cut breaks 31.1 Fe–Fe (2.48 to 2.64 Å) and 20.7 Fe–Ga (2.50 to 2.63 Å) bonds per nm², for the two new faces together.", "The slab is bare and stoichiometric. A learned potential (PET-OMat) chose its cut and starting positions, from which r²SCAN relaxed it. A reconstruction may have been missed, and no other thickness was tried.", "The remaining notes are on the crystal's structure and ground state.", "r²SCAN puts the magnetic metals Cr, Fe and Co too low in energy beside many of their compounds, so one that has been made can seem unstable, most of all where that element is among its competing phases.", "r²SCAN can give a metal moments that are too large, or that the real one lacks, and can choose the wrong order."], "caution": "The crystal's structure or ground state is in some doubt; see the notes after the results.", "values": {"surface_energy_J_per_m2": 1.98, "work_function_eV": 4.76, "tensile_surface_stress_averaged_over_directions_N_per_m": 1.8, "outer_atoms_move_out_from_slab_middle_A": {"Fe": {"least": -0.16, "greatest": 0.04}, "Ga": 0.19}, "moment_within_spheres_of_topmost_atoms_μB": {"Fe": 2.9}, "their_moment_within_spheres_in_the_crystal_μB": {"Fe": 2.74}}, "structure": {"cell": {"a": 5.58, "c": 3.917}, "sites": [["Fe", "8h", 0.2018, 0.4008, 0], ["Ga", "2a", 0, 0, 0]], "relaxed_in": "r²SCAN", "starting_structure": "a calculated one from the Alexandria database", "slab": {"atoms": 25, "thickness_A": 10.5, "surface_cell": {"a": 4.4, "b": 6.82, "gamma": 105.2}}}, "ground_state": {"method": "r²SCAN", "program": "dft", "energy_above_hull_meV_per_atom": 69, "magnetic_order": "ferromagnetic"}, "notes_on_the_results": {"notes": ["The remaining notes are on the crystal's structure and ground state.", "Learned potentials relaxed some other structures of this formula and put them higher, and DFT didn't calculate them, so one may still be lower."]}, "run_times": {"this_property": ["The learned potential PET-OMat, first guess at the structure, which DFT may not use (5 atoms): 13 s on 4 vCPUs (AMD EPYC).", "The learned potential PET-OMat, screening and relaxations of candidate slabs, 3 runs (at most 96 atoms): from 37 s (1 face) to 2.9 min (15 faces) on 16 vCPUs (AMD EPYC), summing to 4.3 min.", "r²SCAN relaxation in a fixed cell, 5 runs (spin-polarised, cell with vacuum): from 85 s (15 atoms, 100 k-points, 10 steps) to 4.2 min (40 atoms, 42 k-points, 6 steps) on 16 vCPUs (AMD EPYC), summing to 13 min.", "r²SCAN single point, 10 runs (spin-polarised): from 28 s (5 atoms, 3,549 k-points) to 3.9 min (40 atoms, 80 k-points, cell with vacuum) on 16 vCPUs (AMD EPYC), summing to 15 min.", "Together these used 8.8 vCPU-hours.", "These runs were for 5 cuts of its faces together."]}}